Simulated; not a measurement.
{"formula": "Ni3In4", "space_group": "C2/m", "property": "Bader charges", "method": {"name": "r²SCAN, with Bader's analysis of the density", "program": "our DFT code", "known_error": "In our tests on over 100 crystals, our DFT code's and VASP's mean charges of an element differed by 0.01 e in the median, and by about 0.3 e at most, in perchlorates, where our DFT code's match a calculation with all the electrons."}, "notes": ["Sites are numbered by element in the order of the structure's list, and are given only where an element's atoms differ by 0.05 e or more.", "A Bader charge is not an oxidation state: in a salt it's usually smaller, and in an alloy it also counts how the atoms share the space.", "Our own script averages the atoms' charges, and gives any maximum of the density on a bond between two like atoms of a non-metal or metalloid to those atoms.", "Electrons between the atoms, as in an electride, count as an atom's unless the density has a maximum there."], "values": {"mean_charges_e": {"Ni": -0.44, "In": 0.33}, "charges_of_unlike_sites_e": {"In1": 0.36, "In2": 0.3}, "mean_basin_volumes_Å3": {"Ni": 14.5, "In": 20.4}}, "structure": {"cell": {"a": 12.259, "b": 4.154, "c": 5.186, "beta": 108.54}, "sites": [["Ni", "2a", 0, 0, 0], ["Ni", "4i", 0.2129, 0, 0.3364], ["In", "4i", 0.1678, 0, 0.8007], ["In", "4i", 0.4212, 0, 0.7005]], "relaxed_in": "r²SCAN", "starting_structure": "a calculated one from the Alexandria database"}, "ground_state": {"method": "r²SCAN", "program": "our DFT code", "energy_above_hull_meV_per_atom": 89, "magnetic_order": "none"}, "run_times": {"this_property": ["Our DFT code, r²SCAN single point with Bader charges (7 atoms, 768 k-points): 16 s on 16 vCPUs (Intel Xeon)."]}}